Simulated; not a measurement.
{"material": "amorphous Zr₃₉Te₆₁ oxide", "family": "optical oxide films and glasses", "design": {"base": "Te", "second": "Zr", "second_percent": 39, "third": null, "third_percent": 0, "fourth": null, "fourth_percent": 0}, "nominal_atomic_percent": {"O": 66.67, "Te": 20.33, "Zr": 13.0}, "method": "One cell of this glass, which learned potentials quenched from the melt and DFT then relaxed. One cell's values scatter about the glass's. Springs kept the hot anions from pairing. So fast a quench leaves more disorder than a real glass has, and the composition may really crystallise or unmix. VASP then calculated the cells in r²SCAN+rVV10 at one k-point, without spin. A cell counts as relaxed if no force is over 0.15 eV/Å. A learned potential proposes how the ions follow a strain or a field, and directions in which it slides are pinned. That can leave one cell's modulus a fifth too high. The moduli are Voigt's averages, an upper bound. Neighbours are counted within 1.32 times the cation's usual distance to its three nearest anions, and their means are over the cations. The mean bond length averages each kind of bond's median. The formation energy is from the elements' crystals and molecules, whose runs had their own cutoff and k-meshes, with no correction. The electrons' responses are plain r²SCAN's. The spectrum is of independent electrons on a finer mesh, with the empty bands raised by HSE06's shift. Tauc's line is fitted where α is 30,000 to 200,000 per cm, and no gap is given where it ends well below the cells' lowest transitions. The index is at 633 nm, from ε∞ in a finite field, with that spectrum's dispersion.", "check_against_measurements": {"summary": "Against measurements on dense films and bulk glasses of oxides and oxynitrides, this method's mean error, and its root-mean-square error in a change, were: density 1% low and 5% (45 cases); Young's modulus 18% low and 21% (29 cases); index 1% high and 3% (34 cases); dielectric constant κ 3% low and 37% (76 cases); Tauc gap 13% low and 23% (31 cases, and 1 with no value). Over amorphous materials of all sorts, they were 1% high and 2% for 50 bond lengths, and 1% high and 13% for 53 coordination numbers. No formation energy or thermal conductivity was compared.", "properties": {"density": {"bar": "met", "least_change_taken_as_resolved": "12%"}, "Young's modulus": {"bar": "missed, with an error in a change of 21% (23% among films), against a bar of 11% and 64% for predicting no change", "least_change_taken_as_resolved": "26%"}, "refractive index": {"bar": "missed, with an error in a change of 4.1% among films, against a bar of 3.5% and 19% for predicting no change", "least_change_taken_as_resolved": "7%"}, "dielectric constant κ": {"bar": "missed, with an error in a change of 37% (45% among films), against a bar of 15% and 90% for predicting no change", "least_change_taken_as_resolved": "57%"}, "Tauc gap": {"bar": "missed, with an error in a change of 23%, against a bar of 9% and 39% for predicting no change", "least_change_taken_as_resolved": "26%"}, "mean bond length": {"bar": "missed, with an error in a change of 2.7% among films, against a bar of 2% and 22% for predicting no change", "least_change_taken_as_resolved": "4%"}, "mean coordination number": {"bar": "missed, with an error in a change of 13% (15% among films), against a bar of 10% and 69% for predicting no change", "least_change_taken_as_resolved": "17%"}}}, "known_limit": "In the comparison with measurements, five of nine films with much La or Zr had a calculated κ of 1.6 to 1.8 times the measured one, though two of LaLuO₃ had a third too little. So a rise in κ that comes from adding either may not be real.", "atoms_in_the_cell": {"O": 66, "Te": 20, "Zr": 13}, "density_g_per_cm3": 5.162, "youngs_modulus_gpa": 50.143, "mean_coordination": 4.879, "mean_bond_length_angstrom": 2.032, "formation_energy_ev_per_atom": -2.075, "static_dielectric_constant": 16.184, "refractive_index": 2.099, "tauc_gap_ev": 3.768, "bulk_modulus_gpa": 35.111, "shear_modulus_gpa": 19.867, "electronic_dielectric_constant": 4.188, "hse06_gap_between_levels_at_gamma_ev": 3.982, "failures": [], "structure_from_the_learned_potential": {"cubic_cell_side_angstrom": 11.583, "positions_angstrom": {"O": [[0.706, 5.189, 6.349], [0.28, 8.899, 8.728], [1.067, 0.335, 6.389], [7.147, 3.611, 11.544], [10.027, 10.061, 10.776], [7.037, 10.35, 3.652], [1.581, 5.689, 1.994], [4.917, 8.901, 4.451], [6.593, 0.761, 5.618], [6.356, 7.739, 2.051], [8.646, 6.033, 0.731], [5.94, 0.064, 9.617], [6.692, 2.513, 2.615], [4.8, 5.397, 6.19], [10.501, 3.076, 2.518], [10.778, 1.061, 0.661], [8.269, 1.169, 10.867], [10.812, 2.528, 8.575], [2.953, 10.471, 3.852], [2.744, 5.715, 8.184], [11.236, 7.649, 1.024], [3.086, 5.498, 10.949], [8.887, 10.635, 5.896], [9.385, 7.115, 7.744], [1.567, 2.75, 1.03], [5.472, 8.47, 11.264], [2.22, 7.582, 6.154], [9.585, 5.229, 5.106], [7.086, 6.2, 4.465], [1.285, 11.007, 1.785], [3.346, 0.026, 11.362], [4.88, 0.519, 3.459], [9.072, 1.844, 6.237], [2.301, 4.336, 4.447], [8.551, 0.532, 2.442], [3.94, 1.075, 6.239], [4.315, 9.739, 9.293], [7.525, 5.551, 6.972], [0.671, 6.125, 10.281], [7.126, 8.214, 6.099], [1.329, 1.643, 10.139], [3.544, 6.477, 3.938], [2.17, 11.027, 8.783], [3.837, 1.703, 9.116], [11.158, 9.82, 4.194], [11.169, 3.121, 5.084], [10.414, 0.71, 4.169], [10.688, 11.401, 8.464], [8.804, 8.369, 4.113], [4.333, 10.127, 1.649], [9.52, 4.833, 9.331], [7.131, 10.666, 0.691], [10.986, 7.461, 5.556], [1.417, 8.272, 3.869], [7.235, 8.476, 8.887], [5.673, 1.134, 0.441], [3.886, 6.938, 1.389], [9.63, 7.5, 10.241], [3.729, 10.217, 6.636], [9.981, 10.017, 1.921], [2.245, 8.553, 10.625], [5.857, 5.078, 1.971], [6.107, 10.44, 7.131], [1.831, 2.649, 7.229], [2.035, 8.54, 1.588], [7.84, 2.682, 8.535]], "Te": [[9.571, 2.364, 4.219], [3.167, 11.55, 2.256], [11.448, 5.027, 4.692], [6.468, 4.811, 5.603], [1.887, 4.856, 9.618], [9.348, 7.732, 0.581], [7.434, 4.05, 1.783], [8.403, 6.394, 9.188], [5.928, 8.564, 7.582], [6.629, 1.939, 10.421], [3.11, 4.974, 2.794], [9.391, 3.496, 7.848], [0.304, 1.766, 1.997], [0.724, 8.817, 5.586], [5.625, 6.789, 0.574], [10.148, 9.655, 8.922], [7.943, 0.362, 6.874], [3.036, 1.847, 10.862], [2.355, 9.097, 8.843], [2.19, 1.661, 5.679]], "Zr": [[0.3, 9.352, 2.321], [6.779, 8.316, 3.885], [3.392, 8.4, 3.098], [5.292, 10.459, 11.227], [4.276, 11.497, 8.194], [8.919, 7.052, 5.765], [9.168, 11.414, 0.509], [6.54, 0.476, 2.256], [1.801, 6.975, 0.286], [4.925, 10.918, 5.183], [2.716, 5.733, 6.136], [0.643, 1.104, 8.332], [9.209, 10.548, 3.843]]}}, "structure_relaxed_by_dft": {"cubic_cell_side_angstrom": 11.553, "positions_angstrom": {"O": [[0.711, 5.252, 6.255], [0.292, 8.943, 8.723], [1.083, 0.354, 6.462], [7.205, 3.603, 0.027], [9.991, 9.999, 10.738], [7.116, 10.262, 3.525], [1.493, 5.573, 1.935], [4.936, 8.884, 4.544], [6.623, 0.668, 5.486], [5.714, 7.733, 2.268], [8.297, 6.336, 1.06], [5.957, 0.107, 9.601], [6.735, 2.531, 2.674], [4.836, 5.46, 6.118], [10.572, 3.029, 2.525], [10.826, 1.068, 0.613], [8.293, 1.179, 10.805], [10.766, 2.526, 8.571], [2.977, 10.347, 3.775], [2.7, 5.63, 8.116], [11.107, 7.59, 1.042], [2.597, 5.058, 10.803], [8.89, 10.576, 5.881], [9.364, 7.086, 7.79], [1.681, 2.632, 1.14], [5.582, 8.442, 11.312], [2.31, 7.597, 6.141], [9.638, 5.281, 5.07], [7.123, 6.181, 4.42], [1.336, 10.856, 1.673], [3.373, 0.182, 11.413], [4.886, 0.459, 3.429], [9.03, 1.82, 6.19], [2.268, 4.308, 4.387], [8.606, 0.565, 2.433], [3.932, 1.132, 6.252], [4.304, 9.747, 9.343], [7.527, 5.541, 6.942], [0.582, 6.415, 10.026], [7.151, 8.204, 6.08], [1.403, 1.882, 10.13], [3.537, 6.395, 3.77], [2.158, 11.029, 8.889], [3.827, 1.739, 9.122], [11.21, 9.804, 4.151], [11.143, 3.11, 5.103], [10.418, 0.702, 4.192], [10.644, 11.424, 8.511], [8.827, 8.322, 4.077], [4.29, 10.088, 1.573], [9.448, 4.802, 9.313], [7.172, 10.64, 0.689], [10.99, 7.643, 5.723], [1.455, 8.182, 3.866], [7.211, 8.462, 8.836], [5.752, 1.133, 0.473], [3.77, 6.642, 1.099], [9.494, 7.373, 10.31], [3.628, 10.261, 6.667], [10.022, 10.002, 1.898], [2.266, 8.525, 10.664], [5.859, 5.034, 1.992], [6.043, 10.401, 7.108], [1.815, 2.686, 7.238], [2.058, 8.324, 1.587], [7.811, 2.649, 8.489]], "Te": [[9.569, 2.34, 4.212], [3.129, 11.492, 2.206], [11.467, 4.964, 4.604], [6.488, 4.822, 5.561], [1.437, 4.899, 9.311], [9.24, 7.867, 0.605], [7.464, 4.063, 1.833], [8.319, 6.359, 9.157], [5.916, 8.533, 7.531], [6.649, 1.954, 10.413], [3.05, 4.877, 2.685], [9.353, 3.483, 7.833], [0.336, 1.678, 2.017], [0.861, 8.872, 5.547], [5.621, 6.733, 0.617], [10.133, 9.667, 8.879], [7.918, 0.335, 6.807], [3.104, 2.012, 10.89], [2.348, 9.088, 8.894], [2.173, 1.679, 5.709]], "Zr": [[0.365, 9.22, 2.305], [6.777, 8.29, 3.916], [3.551, 8.313, 2.953], [5.331, 10.438, 11.223], [4.243, 11.509, 8.237], [9.017, 7.084, 5.77], [9.183, 11.409, 0.496], [6.572, 0.503, 2.301], [1.703, 6.817, 0.194], [4.837, 10.88, 5.192], [2.753, 5.747, 6.077], [0.675, 1.129, 8.391], [9.259, 10.497, 3.816]]}}, "run_times": ["melt and quench on the learned potential PET-MAD-S 1.6 (with VASP's single points, to correct its pressure), 6 runs (99 to 102 atoms): 4,211 to 6,076 s each on 4 vCPUs (AMD EPYC, Intel Xeon).", "r²SCAN+rVV10 relaxation in VASP, 6 runs (99 to 102 atoms): 504 to 4,029 s each on 16 vCPUs (AMD EPYC).", "r²SCAN response to a field in VASP, 4 runs (99 to 102 atoms): 2,239 to 5,151 s each on 16 vCPUs (AMD EPYC).", "r²SCAN+rVV10 force constants in VASP, 4 runs (99 to 102 atoms): 815 to 1,045 s each on 16 vCPUs (AMD EPYC).", "r²SCAN+rVV10 elastic constants in VASP, 6 runs (99 to 102 atoms): 846 to 1,831 s each on 16 vCPUs (AMD EPYC, Intel Xeon).", "HSE06 levels in VASP, 4 runs (99 to 102 atoms): 312 to 1,499 s each on 16 vCPUs (AMD EPYC).", "r²SCAN optical spectrum in VASP, 4 runs (99 to 102 atoms): 605 to 1,761 s each on 16 vCPUs (AMD EPYC, Intel Xeon)."]}